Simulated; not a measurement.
{"formula": "AmCm3V4O16", "space_group": "C222", "property": "band gap", "method": {"name": "HSE06, without phonons or spin–orbit coupling", "program": "our DFT code", "known_error": "We have no test on such magnets, and in our tests on four magnetic dioxides of actinides HSE06 missed the measured gap by 0.3 eV on average."}, "notes": ["Whether the gap is direct is left open, since the calculated cell is nearly 2 copies of a smaller one, whose bands it folds together.", "With americium this gap may depend on the code: in our one test, of its diiodide, VASP's was 0.4 eV narrower than our DFT code's.", "Spin–orbit coupling, which is left out, splits a partly filled f shell, and may change this gap markedly.", "The remaining notes are on the crystal's structure and ground state.", "Nearly all the compounds of Am and Cm from which the hull is built are copies of like elements' compounds, so a missing competing phase is likelier than usual.", "A partly filled 5f shell has several states in r²SCAN, and a calculation can end in one that is up to 0.1 eV per atom above the lowest, with another gap and another ranking of the magnetic orders. In our tests against measurement, r²SCAN bound trivalent americium too weakly, by about 0.8 eV for each Am atom, and tetravalent by 0.4. So it can make americium divalent where it really isn't.", "The ground state's moments on americium are the spins alone, without the orbital moments that spin–orbit coupling brings. In trivalent americium, the usual kind, the orbital moment cancels the spin, so americium may really have no moment.", "r²SCAN puts the filled 5f levels of americium too high and the empty ones too low, so the real gap may be much wider than r²SCAN's, as it was by 1.5 to 2 eV in our tests of three dioxides.", "r²SCAN can choose the wrong magnetic order, or give one to a crystal that really has none."], "structure": {"cell": {"a": 6.415, "b": 10.354, "c": 10.305}, "sites": [["Am", "2a", 0, 0, 0], ["Cm", "2c", 0.5, 0, 0.5], ["Cm", "4k", 0.25, 0.25, 0.2502], ["V", "2b", 0, 0.5, 0], ["V", "2d", 0, 0, 0.5], ["V", "4k", 0.25, 0.25, 0.7503], ["O", "8l", 0.0795, 0.1605, 0.8412], ["O", "8l", 0.0815, 0.3407, 0.6595], ["O", "8l", 0.1691, 0.4104, 0.0915], ["O", "8l", 0.1692, 0.0904, 0.4093]], "relaxed_in": "r²SCAN", "starting_structure": "a guess, made by putting other elements into another crystal's structure, with its cell estimated from like compounds, by learned potentials and a fit to DFT's volumes"}, "values": {"band_gap_eV": 3.1, "gap_type": null, "least_direct_gap_eV": null, "band_gap_with_spin_orbit_eV": null}, "ground_state": {"method": "r²SCAN", "program": "our DFT code", "energy_above_hull_meV_per_atom": 0, "band_gap_eV": 0.67, "band_gap_with_spin_orbit_eV": 0.54, "magnetic_order": "ferrimagnetic"}, "notes_on_the_results": {"notes": ["HSE06 with spin–orbit coupling isn't set up here for magnets. The change that the coupling makes in r²SCAN would leave a gap of 2.97 eV, but what it does to this partly filled shell there needn't hold in HSE06."]}, "run_times": {"this_property": ["Our DFT code, HSE06 single point with band energies, 2 runs (24 atoms, 24 k-points, bands at 2 k-points, spin-polarised): 4.5 to 6.7 min each on 16 vCPUs (Intel Xeon).", "Our DFT code, PBEsol+U single point, 2 runs (24 atoms, 12 k-points, spin-polarised): 41 to 59 s each on 4 vCPUs (Intel Xeon).", "Our DFT code, PBEsol+U search for the lowest filling of the orbitals (24 atoms, 12 k-points, spin-polarised, light settings): 3.5 min on 4 vCPUs (Intel Xeon).", "Together these used 3.3 vCPU-hours."]}}